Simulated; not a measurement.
{"reaction": "Ta(NEt)(OH)3 → Ta(NEt)(OH)2 + OH", "what": "Loss of OH from (ethylimido)trihydroxotantalum as a radical, in the gas", "ligands": {"NEt": "ethylimido", "OH": "hydroxo"}, "about": "Each species is calculated as one uncharged molecule in vacuum, in its lowest form found, whatever its form in a real solid, liquid or vapour. Molecules are chosen to fill series, and some have never been made.", "series": ["Loss of X from Ta(NEt)X3 as a radical, in the gas", "Loss of OH from Ta(OH)3Z (Z doubly bound) as a radical, in the gas"], "method": {"program": "The DFT code, in Gaussian basis sets, with all electrons and scalar relativity (X2C).", "structures": "Shapes, conformers and spins were searched with the learned potential OrbMol-v2. The lowest few of each spin were then relaxed in PBE0-D3(BJ), which also gave the harmonic vibrations. That used x2c-TZVPPall on C and H, and the energies' basis on other atoms.", "energies": "Single points on those structures, each with a search for lower electronic states, in x2c-TZVPPall (quadruple zeta from K on) with added diffuse functions, and with no counterpoise correction. Open shells are unrestricted, and so is a singlet where that lowers it. Each species has the spin that is lowest in ωB97M-V, which is the main method. ωB97M(2) is a double hybrid. Its second-order term can fail badly for a partly filled d shell, above all in the first row.", "CCSD(T)": "On restricted Hartree–Fock orbitals, in x2c-TZVPPall, plus MP2's change on going to x2c-QZVPPall with added diffuse functions. Hf to Hg instead have cc-pwCVTZ-PP and cc-pwCVQZ-PP, with core potentials. The valence is correlated, with any shells just under it, and the rest is frozen. It isn't extrapolated to a complete basis.", "thermal_terms": "An ideal gas at 1 bar, of rigid rotors with PBE0-D3(BJ)'s unscaled harmonic vibrations. The entropy of modes under about 100 cm⁻¹ is damped by Grimme's formula. Only one conformer counts, so entropies and free energies of floppy molecules are rough. All the methods share these terms, and the spin–orbit shift.", "charges_and_bond_orders": "Intrinsic charges and spin populations come from the DFT code's own form of intrinsic atomic orbitals, and bond orders are Wiberg–Mayer indices in similar orbitals.", "spin_orbit_coupling": "Its shift is that of self-consistent two-component PBE0, in a triple-zeta basis with spin–orbit core potentials on heavy atoms. A light degenerate radical has its first-order lowering instead, and a free F, Cl or Br atom has its hydride's shift plus that lowering (an atom's from the DFT code's built-in PBE atom)."}, "check_against_measurements": "This reaction counts as unchecked, as the check had too few cases like it. On 30 measured transition metals' bond enthalpies (nearly all to F, Cl or methyl, and none of them to Zr or Hf), ωB97M-V is off by a mean of 18 kJ/mol (4.8%), and passes the marks that were set beforehand.", "check_of_the_search": "Of 139 random reactions that were searched again, with 2.5 times the effort and other random starts, 0 of 263 species and 2 of 32 saddles came out over 4 kJ/mol lower. The largest fall in a barrier was 41 kJ/mol (13%). The reaction enthalpies moved by a mean of 0.1 kJ/mol (0.04%). That leaves out 1 whose repeat hadn't ended.", "products_less_reactants": {"enthalpy_at_298_K_kJ_per_mol": {"ωB97M-V": 518.9, "PBE0-D3(BJ)": 510.1, "r²SCAN-D4": 515.1, "ωB97M(2)": 522.3, "CCSD(T)": 521.7}, "agreement": "The 5 values agree on its sign. They span 12 kJ/mol, or 2% of ωB97M-V's.", "its_parts_kJ_per_mol": {"ωB97M-V electronic energy": 529.6, "spin–orbit shift": -1.3, "PBE0-D3(BJ) zero-point energy": -15.0, "heating to 298 K": 5.5}, "PBE0-D3(BJ)_entropy_at_298_K_J_per_mol_K": 171, "ωB97M-V_Gibbs_energy_at_1_bar_kJ_per_mol": {"298 K": 468, "500 K": 434, "700 K": 401}, "D3(BJ)_dispersion's_part_of_PBE0's_value_kJ_per_mol": 5.1}, "the_broken_bond_in_PBE0-D3(BJ)": {"ligand": "OH", "distances_Å": {"Ta–O": 1.91}, "bond_order": 0.93, "relaxed_force_constant_N_per_m": 381, "ligand's_intrinsic_charge_e": -0.4, "ligand's_Bader_charge_e": -0.63, "electronic_energy_to_part_the_unrelaxed_fragments_kJ_per_mol": 542, "their_relaxation_afterwards_kJ_per_mol": {"the rest": -21, "the ligand": -1}}, "ceilings_on_the_rate": {"method": "A rough ceiling, as no path was searched: the equilibrium constant, times the rate at which the two products would rejoin if every collision of hard spheres 5 Å across did so, and at most kT/h. A barrier to rejoining, a change of spin or the need to line up makes the real rate lower, perhaps by powers of ten. It's the forward rate alone, in the high-pressure limit, so a small molecule at a reactor's pressure can be far slower, and a surface far faster. The rates aren't checked against measurements, and an error of 10 kJ/mol changes one 8-fold at 300 °C. The methods share their entropies, whose error can be tenfold too, and isn't in the spread.", "200 °C": {"log10_of_the_rate_per_s": {"ωB97M-V": -38.4, "PBE0-D3(BJ)": -37.5, "r²SCAN-D4": -38.0, "ωB97M(2)": -38.8, "CCSD(T)": -38.8}, "spread_across_methods_in_powers_of_ten": 1.4, "in_ωB97M-V": {"set_by": "the products' parting", "ΔH_kJ_per_mol": 518, "log10_of_the_prefactor_of_exp(−ΔH/RT)_per_s": 18.8}}, "300 °C": {"log10_of_the_rate_per_s": {"ωB97M-V": -28.5, "PBE0-D3(BJ)": -27.7, "r²SCAN-D4": -28.2, "ωB97M(2)": -28.8, "CCSD(T)": -28.8}, "spread_across_methods_in_powers_of_ten": 1.1, "in_ωB97M-V": {"set_by": "the products' parting", "ΔH_kJ_per_mol": 518, "log10_of_the_prefactor_of_exp(−ΔH/RT)_per_s": 18.7}}, "400 °C": {"log10_of_the_rate_per_s": {"ωB97M-V": -21.6, "PBE0-D3(BJ)": -20.9, "r²SCAN-D4": -21.3, "ωB97M(2)": -21.9, "CCSD(T)": -21.8}, "spread_across_methods_in_powers_of_ten": 1.0, "in_ωB97M-V": {"set_by": "the products' parting", "ΔH_kJ_per_mol": 517, "log10_of_the_prefactor_of_exp(−ΔH/RT)_per_s": 18.5}}}, "species": [{"species": "Ta(NEt)(OH)3", "name": "(ethylimido)trihydroxotantalum", "formula": "C2H8NO3Ta", "spin": "singlet", "starts_relaxed": {"by the learned potential": 40, "by DFT, until clearly higher": 3}, "in_PBE0-D3(BJ)": {"bonds_to_the_centre": [{"ligand": "NEt", "count": 1, "distances_Å": {"Ta–N": 1.76}, "bond_order": 2.03, "relaxed_force_constant_N_per_m": 789, "ligand's_intrinsic_charge_e": -0.46}, {"ligand": "OH", "count": 3, "distances_Å": {"Ta–O": 1.909}, "bond_order": 0.93, "relaxed_force_constant_N_per_m": 382, "ligand's_intrinsic_charge_e": -0.4}], "angles_degrees": {"N–Ta–O": [109, 110], "O–Ta–O": [109, 110]}, "centre's_charge_e": {"intrinsic": 1.66, "Bader": 2.77}, "dipole_moment_D": 2.49, "highest_filled_level_eV": -7.13, "orbital_gap_eV": 6.59, "zero_point_energy_kJ_per_mol": 290.6, "entropy_at_298_K_J_per_mol_K": 428, "strongest_harmonic_infrared_bands_[cm⁻¹,km/mol]": [[560, 309], [579, 203], [702, 223], [1385, 187], [3960, 420]], "atoms_Å": "Ta 0.000 0.000 0.000; C 3.402 -1.432 1.532; C 3.105 -0.231 0.649; N 1.722 -0.110 0.347; H 2.864 -1.353 2.478; H 3.091 -2.355 1.039; H 4.470 -1.501 1.748; H 3.680 -0.313 -0.283; H 3.456 0.682 1.146; O -0.663 1.682 0.615; H -0.194 2.394 1.043; O -0.923 -1.413 0.892; H -0.574 -2.104 1.451; O -0.278 -0.146 -1.883; H 0.364 -0.258 -2.580"}}, {"species": "Ta(NEt)(OH)2", "name": "(ethylimido)dihydroxotantalum", "formula": "C2H7NO2Ta", "spin": "doublet", "⟨S²⟩_in_ωB97M-V": 0.754, "starts_relaxed": {"by the learned potential": 44, "by DFT, until clearly higher": 2}, "in_PBE0-D3(BJ)": {"bonds_to_the_centre": [{"ligand": "NEt", "count": 1, "distances_Å": {"Ta–N": 1.762}, "bond_order": 2.05, "relaxed_force_constant_N_per_m": 765, "ligand's_intrinsic_charge_e": -0.46}, {"ligand": "OH", "count": 2, "distances_Å": {"Ta–O": 1.907}, "bond_order": 0.95, "relaxed_force_constant_N_per_m": 375, "ligand's_intrinsic_charge_e": -0.41}], "angles_degrees": {"N–Ta–O": [117, 118], "O–Ta–O": [125]}, "centre's_charge_e": {"intrinsic": 1.27, "Bader": 2.21}, "centre's_intrinsic_spin_population": 1.1, "dipole_moment_D": 0.69, "highest_filled_level_eV": -5.65, "orbital_gap_eV": 3.71, "zero_point_energy_kJ_per_mol": 253.1, "entropy_at_298_K_J_per_mol_K": 415, "strongest_harmonic_infrared_bands_[cm⁻¹,km/mol]": [[393, 74], [443, 363], [699, 216], [1376, 245], [3965, 321]], "atoms_Å": "Ta 0.000 0.000 0.000; C -1.105 1.964 -3.309; C 0.256 1.596 -2.741; N 0.169 0.884 -1.515; H -1.655 2.592 -2.606; H -1.696 1.066 -3.496; H -1.001 2.510 -4.250; H 0.809 0.994 -3.473; H 0.849 2.507 -2.588; O 1.595 -0.629 0.834; H 2.530 -0.596 0.642; O -1.760 -0.275 0.677; H -2.650 -0.054 0.410"}}, {"species": "OH", "name": "hydroxyl radical", "formula": "HO", "smiles": "[OH]", "spin": "doublet", "⟨S²⟩_in_ωB97M-V": 0.753}], "run_times": ["search over shapes, conformers and spins, with the learned potential OrbMol-v2, 3 runs (2 to 15 atoms): 14 to 127 s each on 4 vCPUs (AMD EPYC, Intel Xeon).", "PBE0-D3(BJ) relaxations and vibrations, in the DFT code, 2 runs (13 to 15 atoms): 484 to 557 s each on 8 vCPUs (AMD EPYC).", "single points in four functionals, with PBE0's charges and bond orders, in the DFT code, 2 runs (13 to 15 atoms): 166 to 206 s each on 8 vCPUs (AMD EPYC).", "PBE0-D3(BJ) relaxations and vibrations, in the DFT code (2 atoms): 5 s on 4 vCPUs (AMD EPYC).", "single points in four functionals, with PBE0's charges and bond orders, in the DFT code (2 atoms): 8 s on 4 vCPUs (AMD EPYC).", "PBE0 single points without and with spin–orbit coupling, in the DFT code (15 atoms): 8 s on 8 vCPUs (AMD EPYC).", "CCSD(T) in a triple-zeta basis, and MP2 in a quadruple-zeta one, in the DFT code, 2 runs (13 to 15 atoms): 333 to 964 s each on 16 vCPUs (AMD EPYC).", "PBE0 single points without and with spin–orbit coupling, in the DFT code, 2 runs (2 to 13 atoms): 4 to 110 s each on 4 vCPUs (AMD EPYC).", "CCSD(T) in a triple-zeta basis, and MP2 in a quadruple-zeta one, in the DFT code (2 atoms): 3 s on 4 vCPUs (AMD EPYC).", "PBE0-D3(BJ) single points of the two unrelaxed fragments, in the DFT code (13 atoms): 24 s on 4 vCPUs (AMD EPYC)."]}